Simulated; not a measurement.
{"title": "The residual resistivity of Cu (fcc) with Ge on sites of Cu, 2.9 for each 100 of all its sites", "composition, at.%": {"Cu": 97.1, "Ge": 2.9}, "the perfect crystal": "Cu (fcc), Fm-3m (225)", "series": ["The residual resistivity of Cu (fcc) with Ge on sites of Cu", "The residual resistivity of Cu (fcc) with defects, about 3 for each 100 of all the crystal's sites", "The residual resistivity of metals with Ge on sites of the host, about 3 for each 100 of all the crystal's sites"], "method": "The Kubo–Greenwood formula, summed by our own script on the levels and velocities of plane-wave PAW DFT in VASP 6.6.1, in r²SCAN, PBEsol and LDA, all on structures that PBEsol relaxed at 400 eV on 2×2×2 k-points. Each method has one self-consistent run on each cell, on 8 other inequivalent k-points, at 400 eV, with a Gaussian smearing of 0.1 eV and the PBE PAW datasets Cu and Ge. The runs have no spin, and no moments were tried. A periodic cell conducts perfectly by itself, so each one's conductivity, as a mean over directions, was summed with an added scattering rate η of 0.1 to 0.5 eV (a Lorentzian's half width), and fitted to 1/(ρ + aη) + cη. The result is the cells' mean ρ, and the extrapolation is our own. The atoms are at rest, so it leaves out phonons, as well as grain boundaries, surfaces, spin–orbit coupling and localisation beyond the cell.", "structures found by": "Three supercells of different shapes each had 208 Cu sites. In each, 6 random Cu atoms were replaced by Ge. Each cell was shaken and relaxed on the learned potential PET-MAD, and PBEsol then relaxed its atoms and its cell. The disorder is frozen in, and wasn't annealed. We didn't calculate whether the crystal would hold so much, or would hold it in this form, so a real film may instead have other defects, clusters or a second phase.", "our tests": "We compared about 680 of our results with about 3 defects for each 100 sites, in PBEsol, with the dilute limit by another method and program, which they needn't match exactly. In hosts with ample carriers, about 530 defects with no spin gave a median of 0.99 times that limit, with four fifths between 0.78 and 1.22 times, and all between 0.3 and 2.5. Another 70 weak scatterers, whose limit is under 5 µΩ·cm, gave 0.8 to 2.3 times, and 34 that were run with spin 0.2 to 1.9. In semimetals and other hosts with few carriers, 46 gave 0.1 to 3.3 times. That leaves out the cases that we call unresolved and ten whose guests lay in another place, and no larger amount was compared. The functionals share these errors, so their spread is no bound on them.", "lab check": "This method narrowly passed its lab check on crystals. r²SCAN (or PBEsol, for three with moments) was off by a factor of 1.32 on average, where our limit for passing is 1.35, against the measured residual resistivities of 21 crystals with 2 to 26% of vacancies or solutes. It gave 0.6 to 1.3 times the measured value, but 3.5 times for one nitride whose perfect crystal is unstable. It put in the right order all ten pairs that differ only in amount, and whose measured values differ by over 20%. None had interstitials or exchanged atoms, and none was of NiAl, TiN, Ru, Mo, Rh or Ir.", "results": {"r²SCAN": {"the residual resistivity, in µΩ·cm": 7.6, "the same from each cell alone, µΩ·cm": [8.6, 6.8, 7.4], "the same from η of 0.2 to 0.6 eV, µΩ·cm": 8.2, "the same for the perfect crystal, which should give zero, µΩ·cm": 0.0, "states at the Fermi level, per eV and atom": 0.29, "the perfect crystal's states there": 0.29}, "PBEsol": {"the residual resistivity, in µΩ·cm": 7.4, "the same from each cell alone, µΩ·cm": [8.4, 6.7, 7.0], "the same from η of 0.2 to 0.6 eV, µΩ·cm": 7.9, "the same for the perfect crystal, which should give zero, µΩ·cm": 0.0, "states at the Fermi level, per eV and atom": 0.3, "the perfect crystal's states there": 0.31}, "LDA": {"the residual resistivity, in µΩ·cm": 7.4, "the same from each cell alone, µΩ·cm": [8.4, 6.7, 7.0], "the same from η of 0.2 to 0.6 eV, µΩ·cm": 7.9, "the same for the perfect crystal, which should give zero, µΩ·cm": 0.0, "states at the Fermi level, per eV and atom": 0.3, "the perfect crystal's states there": 0.31}}, "the methods' range, as % of their mean": 3, "the resistivity over the number of defects for each 100 of all the sites, µΩ·cm": {"r²SCAN": 2.6, "PBEsol": 2.6, "LDA": 2.6}, "each element's rough share of the states at the Fermi level within the atoms' spheres, in r²SCAN, %": {"Cu": 97, "Ge": 3}, "the relaxed cells, in PBEsol": {"density, g/cm³": 9.28, "the perfect crystal's density, g/cm³": 9.37, "swelling over the perfect crystal with as many sites, % by volume (unsure by 0.5 points or more)": 1.3, "the largest principal strain of any cell against the perfect crystal, at equal volumes, % (unsure by up to 2 points)": 0.4, "rms move of the atoms from their sites, Å": 0.03, "shortest and typical distance from an atom of the first element to the nearest of the second, Å": {"Ge–Ge": [2.78, 3.96], "Ge–Cu": [2.46, 2.52], "Cu–Cu": [2.46, 2.51]}}, "the first cell": {"vectors, Å": [[3.585, -8.907, 8.927], [3.585, -7.133, -10.72], [12.55, 5.348, 0.003]], "atoms, Å": [["Cu", 16.14, -3.55, -8.93], ["Cu", 16.15, -5.36, -7.12], ["Cu", 16.13, -7.14, -5.35], ["Cu", 14.35, -10.66, -3.58], ["Cu", 16.14, -8.91, -3.57], ["Cu", 17.93, -7.13, -3.57], ["Cu", 14.36, -12.43, -1.77], ["Cu", 16.14, -10.67, -1.79], ["Cu", 17.93, -8.9, -1.78], ["Cu", 10.75, -5.34, -8.91], ["Cu", 12.54, -3.54, -8.92], ["Cu", 14.34, -1.76, -8.92], ["Cu", 8.99, -8.93, -7.11], ["Cu", 10.76, -7.14, -7.14], ["Cu", 12.53, -5.35, -7.12], ["Cu", 14.34, -3.55, -7.13], ["Cu", 8.97, -10.71, -5.35], ["Cu", 10.76, -8.92, -5.35], ["Cu", 12.54, -7.14, -5.35], ["Cu", 14.34, -5.36, -5.34], ["Cu", 16.13, -3.57, -5.35], ["Cu", 8.95, -12.46, -3.58], ["Cu", 10.76, -10.69, -3.58], ["Cu", 12.55, -8.91, -3.57], ["Cu", 14.34, -7.14, -3.57], ["Cu", 16.13, -5.35, -3.57], ["Cu", 8.92, -14.19, -1.79], ["Cu", 10.76, -12.44, -1.79], ["Cu", 12.55, -10.68, -1.78], ["Cu", 14.34, -8.9, -1.78], ["Cu", 16.14, -7.13, -1.78], ["Cu", 14.35, -10.67, 0.0], ["Cu", 16.13, -8.9, 0.0], ["Cu", 17.92, -7.12, 0.0], ["Cu", 5.38, -7.11, -8.92], ["Cu", 7.18, -5.27, -8.88], ["Cu", 8.98, -3.54, -8.92], ["Cu", 5.36, -8.92, -7.11], ["Cu", 7.18, -7.12, -7.11], ["Cu", 8.97, -5.34, -7.13], ["Cu", 10.76, -3.56, -7.13], ["Cu", 12.55, -1.78, -7.14], ["Cu", 14.34, 0.0, -7.16], ["Cu", 5.37, -10.71, -5.35], ["Cu", 7.17, -8.92, -5.34], ["Cu", 8.97, -7.13, -5.35], ["Cu", 10.76, -5.35, -5.35], ["Cu", 12.55, -3.57, -5.35], ["Cu", 14.34, -1.8, -5.37], ["Cu", 7.17, -10.7, -3.57], ["Cu", 8.97, -8.92, -3.57], ["Cu", 10.75, -7.13, -3.57], ["Cu", 12.54, -5.35, -3.57], ["Cu", 14.34, -3.59, -3.57], ["Cu", 7.15, -12.46, -1.78], ["Cu", 8.96, -10.69, -1.79], ["Cu", 10.76, -8.91, -1.79], ["Cu", 12.55, -7.13, -1.79], ["Cu", 14.34, -5.35, -1.79], ["Cu", 16.14, -3.57, -1.79], ["Cu", 7.17, -14.25, 0.01], ["Cu", 8.96, -12.45, 0.01], ["Cu", 10.76, -10.68, 0.01], ["Cu", 12.55, -8.9, 0.0], ["Cu", 14.34, -7.12, -0.01], ["Cu", 16.13, -5.34, -0.01], ["Cu", 12.56, -10.68, 1.78], ["Cu", 14.34, -8.9, 1.78], ["Cu", 16.13, -7.12, 1.77], ["Cu", 3.59, -7.13, -7.15], ["Cu", 5.38, -5.34, -7.14], ["Cu", 7.18, -3.54, -7.13], ["Cu", 5.38, -7.13, -5.35], ["Cu", 7.18, -5.35, -5.36], ["Cu", 8.97, -3.56, -5.36], ["Cu", 10.75, -1.78, -5.36], ["Cu", 12.53, 0.0, -5.38], ["Cu", 5.38, -8.92, -3.57], ["Cu", 7.18, -7.14, -3.58], ["Cu", 8.96, -5.35, -3.58], ["Cu", 10.75, -3.57, -3.58], ["Cu", 12.52, -1.81, -3.57], ["Cu", 5.37, -10.69, -1.79], ["Cu", 7.17, -8.92, -1.79], ["Cu", 8.96, -7.13, -1.79], ["Cu", 10.75, -5.35, -1.79], ["Cu", 12.54, -3.58, -1.79], ["Cu", 14.33, -1.81, -1.78], ["Cu", 7.17, -10.68, 0.0], ["Cu", 8.97, -8.91, 0.0], ["Cu", 10.76, -7.13, -0.01], ["Cu", 12.54, -5.35, -0.01], ["Cu", 14.34, -3.57, -0.01], ["Cu", 7.17, -12.47, 1.78], ["Cu", 8.97, -10.68, 1.78], ["Cu", 10.76, -8.9, 1.78], ["Cu", 12.55, -7.12, 1.78], ["Cu", 14.34, -5.34, 1.77], ["Cu", 16.13, -3.56, 1.78], ["Cu", 12.55, -8.9, 3.56], ["Cu", 14.34, -7.12, 3.56], ["Cu", 16.12, -5.33, 3.55], ["Cu", 3.6, -5.36, -5.39], ["Cu", 5.39, -3.57, -5.38], ["Cu", 7.18, -1.78, -5.37], ["Cu", 3.6, -7.15, -3.58], ["Cu", 5.41, -5.36, -3.58], ["Cu", 7.18, -3.57, -3.58], ["Cu", 8.96, -1.79, -3.58], ["Cu", 10.74, 0.0, -3.58], ["Cu", 12.52, 1.8, -3.58], ["Cu", 5.39, -7.14, -1.79], ["Cu", 7.18, -5.36, -1.79], ["Cu", 8.96, -3.58, -1.79], ["Cu", 10.75, -1.8, -1.79], ["Cu", 12.52, -0.02, -1.77], ["Cu", 5.38, -8.91, 0.0], ["Cu", 7.18, -7.14, 0.0], ["Cu", 8.96, -5.35, 0.0], ["Cu", 10.75, -3.58, 0.0], ["Cu", 12.54, -1.8, 0.0], ["Cu", 14.33, -0.03, 0.01], ["Cu", 5.37, -10.68, 1.77], ["Cu", 7.17, -8.91, 1.78], ["Cu", 8.97, -7.12, 1.78], ["Cu", 10.76, -5.34, 1.78], ["Cu", 12.54, -3.57, 1.78], ["Cu", 14.34, -1.79, 1.78], ["Cu", 7.17, -10.69, 3.54], ["Cu", 8.97, -8.9, 3.55], ["Cu", 10.76, -7.12, 3.55], ["Cu", 12.55, -5.33, 3.56], ["Cu", 14.34, -3.55, 3.56], ["Cu", 12.57, -7.12, 5.33], ["Cu", 14.34, -5.33, 5.35], ["Cu", 16.13, -3.55, 5.35], ["Cu", 17.91, -7.11, 3.54], ["Cu", 3.6, -3.61, -3.64], ["Cu", 5.41, -1.79, -3.62], ["Cu", 7.18, -0.01, -3.59], ["Cu", 3.6, -5.38, -1.78], ["Cu", 5.41, -3.6, -1.8], ["Cu", 7.18, -1.8, -1.79], ["Cu", 8.98, -0.02, -1.79], ["Cu", 10.77, 1.79, -1.8], ["Cu", 12.53, 3.58, -1.78], ["Cu", 3.59, -7.14, -0.01], ["Cu", 5.39, -5.37, 0.0], ["Cu", 7.17, -3.57, 0.0], ["Cu", 8.96, -1.8, 0.0], ["Cu", 10.75, -0.02, -0.01], ["Cu", 12.56, 1.78, -0.01], ["Cu", 5.38, -7.13, 1.78], ["Cu", 7.18, -5.36, 1.78], ["Cu", 8.96, -3.57, 1.79], ["Cu", 10.75, -1.81, 1.79], ["Cu", 12.55, -0.03, 1.79], ["Cu", 5.37, -8.9, 3.55], ["Cu", 7.17, -7.12, 3.56], ["Cu", 8.97, -5.34, 3.56], ["Cu", 10.75, -3.56, 3.57], ["Cu", 12.55, -1.79, 3.58], ["Cu", 14.33, -0.02, 3.58], ["Cu", 5.35, -10.67, 5.31], ["Cu", 7.17, -8.89, 5.31], ["Cu", 8.95, -7.12, 5.33], ["Cu", 10.76, -5.32, 5.34], ["Cu", 12.55, -3.55, 5.35], ["Cu", 14.34, -1.78, 5.36], ["Cu", 12.57, -5.31, 7.14], ["Cu", 14.34, -3.54, 7.14], ["Cu", 1.76, -3.58, -1.78], ["Cu", 5.37, -0.01, -1.8], ["Cu", 3.59, -3.63, 0.0], ["Cu", 5.37, -1.79, 0.0], ["Cu", 7.18, -0.02, 0.01], ["Cu", 8.96, 1.79, 0.0], ["Cu", 10.75, 3.59, -0.01], ["Cu", 3.58, -5.38, 1.79], ["Cu", 5.4, -3.6, 1.79], ["Cu", 7.18, -1.79, 1.79], ["Cu", 8.95, -0.02, 1.8], ["Cu", 3.58, -7.13, 3.57], ["Cu", 5.38, -5.35, 3.57], ["Cu", 7.17, -3.57, 3.57], ["Cu", 8.96, -1.78, 3.58], ["Cu", 10.75, -0.02, 3.6], ["Cu", 5.37, -7.12, 5.34], ["Cu", 7.18, -5.33, 5.34], ["Cu", 8.97, -3.55, 5.35], ["Cu", 10.76, -1.78, 5.36], ["Cu", 5.37, -8.88, 7.12], ["Cu", 7.16, -7.05, 7.09], ["Cu", 8.96, -5.3, 7.14], ["Cu", 1.8, -1.77, 0.0], ["Cu", 5.41, 1.85, 0.02], ["Cu", 1.78, -3.6, 1.79], ["Cu", 5.39, 0.01, 1.81], ["Cu", 3.58, -3.62, 3.63], ["Cu", 3.58, -5.36, 5.37], ["Cu", 3.58, -7.12, 7.14], ["Cu", 19.71, -10.68, -1.78], ["Ge", 14.33, -0.01, -3.58], ["Ge", 10.76, -7.11, 7.13], ["Ge", 3.58, -1.88, -1.89], ["Ge", 10.76, 1.78, 1.8], ["Ge", 3.58, 0.19, 0.0], ["Ge", 3.59, -1.87, 1.88]]}, "run_times": ["relaxations with the learned potential PET-MAD, and not DFT, 4 runs (208 atoms): 29 to 42 s each on 4 vCPUs (AMD EPYC).", "PBEsol relaxation, in VASP, 4 runs (208 atoms): 903 to 3,418 s each on 32 vCPUs (AMD EPYC, Intel Xeon).", "r²SCAN single point with optical matrix elements, in VASP, 6 runs (208 atoms): 2,275 to 4,808 s each on 32 vCPUs (AMD EPYC, Intel Xeon).", "PBEsol single point with optical matrix elements, in VASP, 6 runs (208 atoms): 2,052 to 3,401 s each on 32 vCPUs (AMD EPYC, Intel Xeon).", "LDA single point with optical matrix elements, in VASP, 6 runs (208 atoms): 2,284 to 3,969 s each on 32 vCPUs (AMD EPYC, Intel Xeon)."]}